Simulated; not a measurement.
{"formula": "MgCd7O8", "space_group": "P3m1", "property": "point defect", "of": {"defect": "Li on Mg's site"}, "method": {"name": "HSE06 supercell at one k-point, with the atoms held where r²SCAN left them after a search in PBEsol, and corrected for its size", "program": "VASP 6.6.1, with our DFT code for the band gap and the permittivities, and pydefect 0.10.1 for the correction", "known_error": "Only two deep acceptors' levels were checked, which were 0.06 and 0.13 eV deeper than measured; it binds localised holes less deeply than our study in r²SCAN, by up to 2 eV in the widest gaps."}, "notes": ["This Li has no valence electron left to give once the defect's charge is −1, so at +1 the further holes are on the host's atoms. Only the nearest neighbours are listed, so longer bonds may be left out.", "The remaining notes are on the crystal's structure and ground state.", "The gap of an oxide of Zn, Cd, In or tetravalent Sn in r²SCAN is often half the real one."], "caution": "Some of these results are doubtful; see the notes after them.", "values": {"host_band_gap_eV": 1.46, "stable_charges": [1, -1], "further_charges_may_be_stable": true, "transition_levels": [{"charges": "+1/-1", "above_valence_band_eV": 0.35, "below_conduction_band_eV": 1.11}]}, "structure": {"cell": {"a": 7.184, "c": 5.597}, "sites": [["Mg", "1a", 0, 0, 0], ["Cd", "1b", "1/3", "2/3", 0.4919], ["Cd", "3d", 0.5026, 0.4974, 0.9916], ["Cd", "3d", 0.8376, 0.1624, 0.498], ["O", "1a", 0, 0, 0.3512], ["O", "1b", "1/3", "2/3", 0.8873], ["O", "3d", 0.5019, 0.4981, 0.3877], ["O", "3d", 0.8464, 0.1536, 0.8947]], "relaxed_in": "r²SCAN", "starting_structure": "a calculated one, made by putting other elements into a structure from the Materials Project or the Crystallography Open Database and relaxing it with the learned potential PET-OMat"}, "ground_state": {"method": "r²SCAN", "program": "our DFT code", "energy_above_hull_meV_per_atom": 89, "magnetic_order": "none"}, "notes_on_the_results": {"notes": ["Charges from +1 to −1 were calculated, in a supercell of 96 atoms whose images lie 11.2 Å apart. There, at one mean-value k-point, away from Γ, VASP relaxed ten defect structures with PBEsol, and then, with r²SCAN, the best at each charge that the defect held. A relaxation stops, often at its first step in the second functional, once it is predicted to gain under 4 meV more in the first or 8 meV in the second, and that gain is counted. One that runs out of steps may have up to 50 meV left. The size correction (after Kumagai and Oba) uses a static permittivity of 9.7 to 11.0 by axis, from our DFT code's perturbation theory with r²SCAN. That functional gives this crystal a direct gap of only 0.51 eV, so the permittivity is a rough one, from a coarse k-mesh that avoids the points of high symmetry.", "VASP then ran HSE06 on four of the defect's structures and on the perfect cell, with the atoms held. Those are the states that were stable in r²SCAN or might become so, and the hybrid hasn't tested any other charge. The valence-band top is the perfect cell's highest level, moved by r²SCAN's step from its k-point to the true top, and the gap of 1.5 eV is HSE06's by our DFT code.", "As the Fermi level rises through the gap, the defect's charge goes from +1 to −1. (+1/−1) lies 0.35 eV above the valence-band top and 1.11 eV below the conduction-band bottom. It takes more than one electron at once, but there the charge 0 lies 0.05 eV higher, so near that a negative U isn't shown.", "Counting from the valence-band top, the study from r²SCAN's energies, in the same gap, has (+1/0) at 0.20 eV; (0/−1) at 0.38 eV. That study's energy at a charge of 0 isn't plain r²SCAN's, whose self-interaction tends to spread a carrier. The trapped hole's energy is taken from its orbital, as calculated in the same structure without that carrier.", "At a charge of −1, it has 4 O at 1.94 to 2.07 Å, where Mg had 4 O at 1.97 to 2.00 Å. At a charge of +1, it has 4 O at 1.91 to 2.00 Å, where Mg had 4 O at 1.97 to 2.00 Å, and lies 0.4 Å off the site, and one O atom has moved 1.1 Å off its site, and two O have formed a bond of 1.53 Å.", "With self-interaction taken out, the study in r²SCAN traps a hole 0.38 eV from the valence-band top, at a charge of 0. Methods can differ by half an eV or more on such a carrier, even on one structure."]}, "run_times": {"this_property": ["Our DFT code, r²SCAN single point (16 atoms, 48 k-points): 10 s on 4 vCPUs (Intel Xeon).", "Our DFT code, HSE06 single point (16 atoms, 80 k-points): 66 s on 16 vCPUs (AMD EPYC).", "Our DFT code, r²SCAN single point with band energies (16 atoms, 96 k-points, bands at 4 k-points): 20 s on 4 vCPUs (AMD EPYC).", "Our DFT code, r²SCAN DFPT permittivity and Born charges with their ground state (16 atoms, 36 k-points): 3.5 min on 16 vCPUs (AMD EPYC).", "Our DFT code, r²SCAN DFPT Γ-point phonons with their ground state (16 atoms, 36 k-points): 27 min on 16 vCPUs (AMD EPYC).", "pydefect, finite-size charge corrections, 17 runs: 2 to 4 s each on 4 vCPUs, summing to 44 s.", "Its runs, timed or not, include those on the perfect crystal, and the semilocal search for the defect's structures."]}}